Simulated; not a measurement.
{"formula": "Sm3Mn4Sn4", "space_group": "Immm", "property": "altermagnetism and spin splitting", "method": {"name": "r²SCAN", "program": "our DFT code", "known_error": "Its classing of a given order agreed with a second analysis for all 137 antiferromagnets in our tests, so it is as sure as the calculated order and structure."}, "notes": ["These values belong to the calculated collinear order, which may well not be the real one, and another order would have others.", "The class leaves out the moments of the 4f electrons that are held in the core, and so holds only while those have no order of their own.", "The values leave out spin–orbit coupling.", "The remaining notes are on the crystal's structure and ground state.", "Sm is calculated as trivalent, with its 4f electrons held in the core, so their moment and levels are left out. Its PAW file is pslibrary's, regenerated with an added f projector that was set by agreement with VASP.", "The ground state's values with spin–orbit coupling are our DFT code's without it, plus the changes that VASP finds in r²SCAN, since our DFT code can't add it with our PAW files that hold 4f electrons in the core.", "r²SCAN can give a metal moments that are too large, or that the real one lacks, and can choose the wrong order.", "r²SCAN's large moments on Mn made several metals' volumes over 5% too large in our tests."], "values": {"is_altermagnet_without_4f_moments": false, "largest_spin_moment_within_a_sphere_without_4f_moments_μB": 3.95, "best_other_order_less_best_altermagnet_meV_per_magnetic_atom": -99}, "structure": {"cell": {"a": 4.566, "b": 7.484, "c": 14.919}, "sites": [["Sm", "2a", 0, 0, 0], ["Sm", "4j", 0.5, 0, 0.3746], ["Mn", "8l", 0, 0.3122, 0.3254], ["Sn", "4h", 0, 0.1972, 0.5], ["Sn", "4i", 0, 0, 0.2179]], "relaxed_in": "r²SCAN", "starting_structure": "a calculated one from the Materials Project"}, "ground_state": {"method": "r²SCAN", "program": "our DFT code", "energy_above_hull_meV_per_atom": 0, "magnetic_order_without_4f_moments": "antiferromagnetic"}, "notes_on_the_results": {"notes": ["In the calculated order, spins are parallel out to 2.81 Å, and opposed in all of the Mn–Mn pairs at 3.34 Å and in none at 4.57 Å. The real crystal's pattern can be another.", "It isn't an altermagnet, since an inversion takes one spin's atoms to the other's, which makes the two spins' bands the same at every k-point. Of the orders that were searched, the best altermagnet lies 99 meV per Mn higher. That compares the best order of each sort on the structure and k-points of the search's rougher runs, and so leaves out what each gains by relaxing."]}}